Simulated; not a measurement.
{"formula": "BeFeGe2O6", "space_group": "C2/c", "property": "electric field gradients and quadrupole couplings", "method": {"name": "r²SCAN+U (U = 2.5 eV on Fe)", "program": "dft", "known_error": "In our tests on 74 crystals, none a known magnet or with a U, 83 quadrupole couplings lay typically 10% from the measured ones, but small ones can be far off, and in four salts with nearly degenerate d orbitals Fe's Mössbauer splittings were mostly 1.6 to 3 times too large."}, "notes": ["The gradients are for atoms at rest. Vzz is the tensor's principal value of largest size. A coupling is the size of eQVzz/h, for the isotope's tabulated quadrupole moment Q (Stone, IAEA, INDC(NDS)-0833, 2021). A site's number counts its element's sites in the structure's order.", "The gradients are those of the magnetic state, whose order, uneven filling of the orbitals or slight distortion can give a site a gradient or an asymmetry that the structure's symmetry forbids. Where it makes a site's atoms differ, the largest is given. An NQR line leaves out the hyperfine field of that order, which would split it.", "The remaining notes are on the crystal's structure and ground state.", "In our tests on oxides, the gap in r²SCAN with a U missed measured ones by 0.5 eV on average, and was about as often too wide as too narrow.", "r²SCAN+U can choose the wrong magnetic order, or give one to a crystal that really has none."], "caution": "Some of these results are doubtful; see the notes after them.", "values": {"sites": {"Be": {"Vzz_1e21_V_per_m2": -0.25, "asymmetry": 0.79, "isotope": "9Be", "quadrupole_coupling_size_MHz": 0.323, "highest_NQR_line_MHz": 0.177}, "Fe": {"Vzz_1e21_V_per_m2": -13.4, "asymmetry": 0.93}, "Ge": {"Vzz_1e21_V_per_m2": -5.71, "asymmetry": 0.5, "isotope": "73Ge", "quadrupole_coupling_size_MHz": 27.1, "highest_NQR_line_MHz": 4.42}, "O1": {"Vzz_1e21_V_per_m2": 10.3, "asymmetry": 0.68, "Vzz_axis": "towards a neighbouring Ge", "isotope": "17O", "quadrupole_coupling_size_MHz": 6.37, "highest_NQR_line_MHz": 1.78}, "O2": {"Vzz_1e21_V_per_m2": 8.18, "asymmetry": 0.14, "Vzz_axis": "towards a neighbouring Ge", "isotope": "17O", "quadrupole_coupling_size_MHz": 5.06, "highest_NQR_line_MHz": 1.51}, "O3": {"Vzz_1e21_V_per_m2": 11.6, "asymmetry": 0.67, "Vzz_axis": "at 25° to its shortest bond (to Ge)", "isotope": "17O", "quadrupole_coupling_size_MHz": 7.18, "highest_NQR_line_MHz": 2.0}}}, "structure": {"cell": {"a": 9.662, "b": 9.492, "c": 5.308, "beta": 112.35}, "sites": [["Be", "4e", 0, 0.1928, 0.25], ["Fe", "4e", 0, 0.8891, 0.25], ["Ge", "8f", 0.1883, 0.4101, 0.6903], ["O", "8f", 0.1001, 0.2548, 0.5493], ["O", "8f", 0.1135, 0.0877, 0.167], ["O", "8f", 0.1385, 0.445, 0.97]], "relaxed_in": "r²SCAN+U (U = 2.5 eV on Fe)", "starting_structure": "a calculated one from the Alexandria database"}, "ground_state": {"method": "r²SCAN+U", "program": "dft", "energy_above_hull_meV_per_atom": 50, "magnetic_order": "antiferromagnetic", "kind_of_order_is_decided_in_this_method": false}, "notes_on_the_results": {"notes": ["By Löwdin's projections, O1's p orbital along the axis of Vzz holds 1.53 electrons, and the two across it 1.79 each on average; O2's p orbital along the axis of Vzz holds 1.56 electrons, and the two across it 1.78 each on average; O3's p orbital along the axis of Vzz holds 1.50 electrons, and the two across it 1.79 each on average. These counts move charge from anions to cations, so they compare only between sites with like neighbours, and to about 0.03 electron. In our tests such counts followed large changes of a gradient, but not always those of about 10%.", "Where the asymmetry is near 1, Vzz's sign and axis say little.", "The remaining notes are on the crystal's structure and ground state.", "The magnetic order is undecided, since the lowest states are too close to rank with confidence.", "The gap depends on the order: in r²SCAN+U and on the same k-points, another state, with a net moment of 4.0 μB per formula unit, has a gap that is 0.12 eV narrower.", "The electrons with a U may settle in several states, and this is the lowest that a search found in this cell."]}, "run_times": {"this_property": ["r²SCAN+U single point with electric field gradients (20 atoms, 168 k-points, spin-polarised): 96 s on 16 vCPUs (Intel Xeon).", "r²SCAN+U single point (20 atoms, 168 k-points, spin-polarised): 64 s on 16 vCPUs (Intel Xeon).", "Together these used 43 vCPU-minutes."]}}